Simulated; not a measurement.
{"formula": "AgFe(SeO4)2", "space_group": "C2/m", "property": "electric field gradients and quadrupole couplings", "method": {"name": "r²SCAN+U (U = 2.5 eV on Fe)", "program": "dft", "known_error": "In our tests on 74 crystals, none a known magnet or with a U, 83 quadrupole couplings lay typically 10% from the measured ones, but small ones can be far off, and in four salts with nearly degenerate d orbitals Fe's Mössbauer splittings were mostly 1.6 to 3 times too large."}, "notes": ["The gradients are for atoms at rest. Vzz is the tensor's principal value of largest size. A coupling is the size of eQVzz/h, for the isotope's tabulated quadrupole moment Q (Stone, IAEA, INDC(NDS)-0833, 2021). A site's number counts its element's sites in the structure's order.", "The gradients are those of the magnetic state, whose order, uneven filling of the orbitals or slight distortion can give a site a gradient or an asymmetry that the structure's symmetry forbids. Where it makes a site's atoms differ, the largest is given. An NQR line leaves out the hyperfine field of that order, which would split it.", "The remaining notes are on the crystal's structure and ground state.", "In our tests on oxides, the gap in r²SCAN with a U missed measured ones by 0.5 eV on average, and was about as often too wide as too narrow.", "r²SCAN+U can choose the wrong magnetic order, or give one to a crystal that really has none."], "caution": "Some of these results are doubtful; see the notes after them.", "structure": {"cell": {"a": 8.275, "b": 5.476, "c": 7.268, "beta": 88.72}, "sites": [["Ag", "2a", 0, 0, 0], ["Fe", "2c", 0, 0, 0.5], ["Se", "4i", 0.3614, 0, 0.2785], ["O", "4i", 0.2358, 0, 0.4581], ["O", "4i", 0.28, 0, 0.0791], ["O", "8j", 0.0206, 0.2546, 0.7022]], "relaxed_in": "r²SCAN+U (U = 2.5 eV on Fe)", "starting_structure": "a calculated one, made by putting other elements into a structure from the Materials Project or the Crystallography Open Database and relaxing it with the learned potential PET-OMat"}, "values": {"sites": {"Ag": {"Vzz_1e21_V_per_m2": -4.85, "asymmetry": 0.74}, "Fe": {"Vzz_1e21_V_per_m2": -2.31, "asymmetry": 0.99}, "Se": {"Vzz_1e21_V_per_m2": -5.91, "asymmetry": 0.28}, "O1": {"Vzz_1e21_V_per_m2": 17.6, "asymmetry": 0.23, "Vzz_axis": "towards a neighbouring Se", "isotope": "17O", "quadrupole_coupling_size_MHz": 10.9, "highest_NQR_line_MHz": 3.23}, "O2": {"Vzz_1e21_V_per_m2": 18.6, "asymmetry": 0.17, "Vzz_axis": "towards a neighbouring Se", "isotope": "17O", "quadrupole_coupling_size_MHz": 11.5, "highest_NQR_line_MHz": 3.43}, "O3": {"Vzz_1e21_V_per_m2": 17.1, "asymmetry": 0.24, "Vzz_axis": "towards a neighbouring Se", "isotope": "17O", "quadrupole_coupling_size_MHz": 10.6, "highest_NQR_line_MHz": 3.13}}}, "ground_state": {"method": "r²SCAN+U", "program": "dft", "energy_above_hull_meV_per_atom": 0, "magnetic_order": "antiferromagnetic"}, "notes_on_the_results": {"notes": ["By Löwdin's projections, O1's p orbital along the axis of Vzz holds 1.40 electrons, and the two across it 1.81 each on average; O2's p orbital along the axis of Vzz holds 1.35 electrons, and the two across it 1.79 each on average; O3's p orbital along the axis of Vzz holds 1.40 electrons, and the two across it 1.82 each on average. These counts move charge from anions to cations, so they compare only between sites with like neighbours, and to about 0.03 electron. In our tests such counts followed large changes of a gradient, but not always those of about 10%.", "Where the asymmetry is near 1, Vzz's sign and axis say little."]}, "run_times": {"this_property": ["r²SCAN+U single point with electric field gradients (24 atoms, 128 k-points, spin-polarised): 32 s on 16 vCPUs (AMD EPYC).", "r²SCAN+U single point (24 atoms, 128 k-points, spin-polarised): 41 s on 16 vCPUs (AMD EPYC).", "Together these used 19 vCPU-minutes."]}}